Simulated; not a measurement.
{"formula": "LaRu2SiC", "space_group": "Cmcm", "property": "orbital make-up of the electronic states", "method": {"name": "r²SCAN, with Löwdin's projections of the states", "program": "our DFT code", "known_error": "In our tests on 61 crystals, our DFT code and VASP agreed within 0.05 eV on a centre and 1 point on a share nine times in ten, but another choice of orbitals often changes a share by 10 to 60% of itself, and typically moves a centre by 0.1 eV, or by 0.3 for an early metal's d and 0.7 for a metal's p."}, "notes": ["Our DFT code projects the states on free atoms' orbitals, made orthogonal by Löwdin's method, and our own script averages over energy, so counts and shares are approximate.", "A shell's centre is the mean energy of the middle 80% of its filled states, over all its element's atoms, and its marks are the means around their 10% and 90% points. Its count includes its share of the bonds, so a formally empty shell has one too.", "Energies are from the Fermi level, and states are counted down to −12 eV, or −17 for La 5d, Si 3p and C 2p. A shell may have gaps between its marks, so its centre is a mean and needn't be a level. Weight in a distant band can pull a mark far out, and the centre too.", "Densities of states are of both spins, and are converged to about 5%, except beside narrow peaks and in dips. Those at the Fermi level are averaged over about 0.1 eV, so beside a steep edge they take in its tail.", "The rest of the states lies in shells that aren't named, such as most elements' outer s, or in no orbital, as between the atoms. Most metals' empty p shells aren't projected on, so their neighbours' counts and shares take in part of that weight.", "The d shell of La is wide enough to take in part of the neighbours' states, so its weight in the filled states and at the Fermi level can be too high.", "The f shell of La is empty in the free atom, so its count is mixed in from other states, and its weight in the filled states and at the Fermi level depends much on the projection."], "values": {"filled_shells": {"La 5d": {"electrons_per_atom": 2.1, "centre_eV": null, "lower_mark_eV": null, "upper_mark_eV": -0.4}, "La 4f": {"electrons_per_atom": 0.2, "centre_eV": -2.15, "lower_mark_eV": -6.3, "upper_mark_eV": -0.3}, "Ru 4d": {"electrons_per_atom": 7.2, "centre_eV": -2.74, "lower_mark_eV": -5.4, "upper_mark_eV": -0.6}, "Si 3p": {"electrons_per_atom": 2.8, "centre_eV": -3.34, "lower_mark_eV": -5.3, "upper_mark_eV": -0.9}, "C 2p": {"electrons_per_atom": 3.0, "centre_eV": -4.02, "lower_mark_eV": -5.9, "upper_mark_eV": -1.6}}, "states_at_the_fermi_level_per_eV_per_atom": 0.52, "mean_states_per_eV_per_atom_in_ranges_from_the_fermi_level": {"−1.5 to 0 eV": 0.78, "−0.3 to 0 eV": 0.83, "0 to 0.3 eV": 0.43, "0 to 1.5 eV": 0.38}, "shares_at_the_fermi_level_percent": {"Ru 4d": 59, "La 5d": 17, "Si 3p": 9, "C 2p": 6, "La 4f": 2, "the rest": 8}, "states_at_the_fermi_level_per_eV_per_atom_of_its_element": {"La 5d": 0.44, "La 4f": 0.054, "Ru 4d": 0.77, "Si 3p": 0.22, "C 2p": 0.15}}, "structure": {"cell": {"a": 4.01, "b": 11.13, "c": 7.195}, "sites": [["La", "4c", 0, 0.4472, 0.25], ["Ru", "8f", 0, 0.1644, 0.0589], ["Si", "4c", 0, 0.7271, 0.25], ["C", "4a", 0, 0, 0]], "relaxed_in": "r²SCAN", "starting_structure": "a calculated one from the Alexandria database"}, "ground_state": {"method": "r²SCAN", "program": "our DFT code", "energy_above_hull_meV_per_atom": 0, "magnetic_order": "none"}, "notes_on_the_results": {"notes": ["Part of La 5d lies far down, among the s bands, which pull its lower mark down to −9.2 eV, and can pull its centre too, which comes out at −3.03 eV, so neither is given as a value.", "Within 1.5 eV of the Fermi level the density of states, per eV and atom and averaged over about 0.1 eV, is highest (1.02) at −0.30 eV. It stays above half of that from −0.58 to +0.03 eV. Within 1.5 eV of the Fermi level it is lowest (0.29) at +0.80 eV."]}, "run_times": {"this_property": ["Our DFT code, r²SCAN single point with density of states (10 atoms, 500 k-points, 2,601-point k-mesh for the density of states): 30 s on 16 vCPUs (AMD EPYC)."]}}